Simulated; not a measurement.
{"formula": "BaCdP", "space_group": "C2/m", "property": "spin–orbit splittings at the band edges", "method": {"name": "r²SCAN with spin–orbit coupling", "program": "dft", "known_error": "In our tests on 11 semiconductors with no atom heavier than tellurium, r²SCAN's split-off energies were typically 5% under the measured ones (in Carrier and Wei, arXiv:cond-mat/0403409), while its gaps are usually too narrow, and its spin splittings have had only one test against measurement (Sakano et al., arXiv:1205.3005)."}, "notes": ["The bands, and so the gap, were made self-consistent with spin–orbit coupling, with no atom moved.", "The crystal has an inversion, which with time reversal keeps every level twofold, so no band's spins are split.", "Coordinates of k are in the reciprocal axes of the conventional cell."], "caution": "The crystal's structure or ground state is in some doubt; see the notes after the results.", "structure": {"cell": {"a": 10.971, "b": 4.525, "c": 7.156, "beta": 100.21}, "sites": [["Ba", "4i", 0.1204, 0, 0.2984], ["Cd", "4i", 0.3822, 0, 0.0671], ["P", "4i", 0.1802, 0, 0.7627]], "relaxed_in": "r²SCAN+rVV10", "starting_structure": "a calculated one from the Open Quantum Materials Database"}, "values": {"r²SCAN_gap_without_the_coupling_eV": 0.65, "r²SCAN_gap_with_the_coupling_eV": 0.65, "valence_top_at": "near k = (1, 0.09, −0.49)", "conduction_bottom_at": "zone-boundary point k = (0, 0, 0.5)", "valence_spin_splitting_meV": 0, "valence_spin_splitting_coefficient_α_eV_Å": 0, "conduction_spin_splitting_meV": 0, "conduction_spin_splitting_coefficient_α_eV_Å": 0}, "ground_state": {"method": "r²SCAN+rVV10", "program": "dft", "energy_above_hull_meV_per_atom": 39, "magnetic_order": "none"}, "notes_on_the_results": {"notes": ["Without the coupling, neither edge is a threefold level that lies clear of the other bands, so no split-off energy is given.", "The remaining notes are on the crystal's structure and ground state.", "At its size, the gap in r²SCAN+rVV10 is typically 20 to 40% too narrow, by our tests, and can be under half the real one."]}, "run_times": {"this_property": ["r²SCAN single point, 2 runs (6 atoms): 7 s (50 k-points) and 16 s (240 k-points) on 4 vCPUs (Intel Xeon).", "r²SCAN single point with band energies (6 atoms, 162 k-points, bands at 225 k-points): 9 s on 16 vCPUs (Intel Xeon).", "r²SCAN single point with band energies (6 atoms, 162 k-points, bands at 45 k-points): 16 s on 4 vCPUs (Intel Xeon).", "r²SCAN+SOC single point with band energies (6 atoms, 100 k-points, with a search for the band edges over many further k-points): 16 s on 16 vCPUs (Intel Xeon).", "Together these used 9.3 vCPU-minutes."]}}